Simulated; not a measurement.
{"formula": "Cu5AgAu4", "space_group": "P4/mmm", "property": "electric field gradients and quadrupole couplings", "method": {"name": "r²SCAN", "program": "dft", "known_error": "These runs use's own PAW data, which differ from the ground state's."}, "notes": ["The gradients are for atoms at rest. Vzz is the tensor's principal value of largest size. A coupling is the size of eQVzz/h, for the isotope's tabulated quadrupole moment Q (Stone, IAEA, INDC(NDS)-0833, 2021). A site's number counts its element's sites in the structure's order.", "Spin–orbit coupling is left out, which can move the gradients at and beside Au. In our tests it moved some heavy elements' by next to nothing, and Bi's in Bi₂Se₃ by over half."], "caution": "Some of these results are doubtful; see the notes after them.", "values": {"sites": {"Cu1": {"Vzz_1e21_V_per_m2": -0.81, "asymmetry": 0.0, "isotope": "63Cu", "quadrupole_coupling_size_MHz": 4.33, "highest_NQR_line_MHz": 2.17}, "Cu2": {"Vzz_1e21_V_per_m2": -0.82, "asymmetry": 0.0, "isotope": "63Cu", "quadrupole_coupling_size_MHz": 4.35, "highest_NQR_line_MHz": 2.17}, "Cu3": {"Vzz_1e21_V_per_m2": -0.63, "asymmetry": 0.0, "isotope": "63Cu", "quadrupole_coupling_size_MHz": 3.34, "highest_NQR_line_MHz": 1.67}, "Ag": {"Vzz_1e21_V_per_m2": 1.76, "asymmetry": 0.0}, "Au1": {"Vzz_1e21_V_per_m2": 6.4, "asymmetry": 0.0, "Vzz_axis": "along c", "isotope": "197Au", "quadrupole_coupling_size_MHz": 84.6, "highest_NQR_line_MHz": 42.3}, "Au2": {"Vzz_1e21_V_per_m2": 5.36, "asymmetry": 0.0, "Vzz_axis": "along c", "isotope": "197Au", "quadrupole_coupling_size_MHz": 70.9, "highest_NQR_line_MHz": 35.4}}}, "structure": {"cell": {"a": 2.853, "c": 17.821}, "sites": [["Cu", "1a", 0, 0, 0], ["Cu", "2g", 0, 0, 0.2002], ["Cu", "2g", 0, 0, 0.3998], ["Ag", "1d", 0.5, 0.5, 0.5], ["Au", "2h", 0.5, 0.5, 0.1001], ["Au", "2h", 0.5, 0.5, 0.3005]], "relaxed_in": "r²SCAN", "starting_structure": "a calculated one from the Alexandria database"}, "ground_state": {"method": "r²SCAN", "program": "dft", "energy_above_hull_meV_per_atom": 35, "magnetic_order": "none"}, "notes_on_the_results": {"notes": ["At Au2, a coarser mesh of k-points changes the gradient by 6%.", "By Löwdin's projections in the DFT code, Au1's d orbitals hold 9.76 electrons, and dxy + dx²−y² − (dxz + dyz)/2 − dz² is −0.01, with z along the axis of Vzz; Au2's d orbitals hold 9.76 electrons, and dxy + dx²−y² − (dxz + dyz)/2 − dz² is −0.01, with z along the axis of Vzz. These counts move charge from anions to cations, so they compare only between sites with like neighbours, and to about 0.03 electron. A positive imbalance makes Vzz more positive, but uneven p orbitals, which aren't counted, often outweigh it.", "The gradient at Au1 and Au2 is less sure than the known error says. Those of linear gold(I) were 11 to 38% too small, and those of square-planar gold(III) up to 1.9 mm/s off, most of all where the measured one is near zero.", "At Cu1, Cu2, Cu3 and Ag, a coarser mesh of k-points may change the gradient by up to a quarter, or by 0.04 × 10²¹ V/m² where it is small."]}, "run_times": {"this_property": ["r²SCAN single point with electric field gradients (10 atoms, 2,646 k-points): 41 s on 4 vCPUs (Intel Xeon).", "r²SCAN single point with electric field gradients on a coarser k-mesh as a check (10 atoms, 1,296 k-points): 32 s on 4 vCPUs (Intel Xeon).", "r²SCAN single point (10 atoms, 576 k-points): 59 s on 4 vCPUs (Intel Xeon).", "Together these used 8.8 vCPU-minutes."]}}